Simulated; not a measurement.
{"formula": "Rb2Pd2Hg", "space_group": "R-3m", "property": "optical response and colour of a metal", "method": {"name": "r²SCAN+rVV10", "program": "dft", "known_error": "In our tests on 21 metals, its reflectance near 633 nm missed the measured one by 4 percentage points in the median, but by 19 to 28 in copper, TiN and AuAl₂, and in an earlier test by 38 in VN."}, "notes": ["The spectrum is that of independent particles, without local fields or spin–orbit coupling. The free electrons' damping isn't calculated, but taken as 0.1 eV. The transitions between bands are smeared by 0.1 eV, and their lifetimes, which would smooth peaks and dips, are left out.", "A reflectance is a flat surface's at normal incidence, and the colour is that of its mirror reflection in daylight. They and ε are means over polarisations. The film is free-standing and has that mean ε, and the sunlight is AM1.5G. The sphere is far smaller than the wavelength, and a value for a range is a mean over photon energy.", "These are the figures of the magnetic order that is given, and can change much with that order. The plasma energy and colour can be far off if the moments are false. Local fields would change ε most for light polarised perpendicular to its layers.", "The lowest plasmon is taken as the first energy at which ε₁ rises through zero with an ε₂ under 2, or under 5 if that zero is sharp. The strongest peak of energy loss can lie far higher."], "caution": "The crystal's structure or ground state is in some doubt; see the notes after the results.", "structure": {"cell": {"a": 4.678, "c": 30.668}, "sites": [["Rb", "6c", 0, 0, 0.4238], ["Pd", "6c", 0, 0, 0.3231], ["Hg", "3a", 0, 0, 0]], "relaxed_in": "r²SCAN+rVV10", "starting_structure": "a calculated one from the Alexandria database"}, "values": {"unscreened_plasma_energy_of_free_electrons_eV": 4.12, "least_unscreened_plasma_energy_over_polarisations_eV": 2.63, "polarisation_of_plasmon_and_onset": "across c", "lowest_plasmon_eV": 5.02, "interband_onset_eV": null, "reflectance_percent": {"450 nm": 33, "550 nm": 38, "633 nm": 39, "650 nm": 40}, "permittivity_at_633_nm": {"ε1": -2.0, "ε2": 3.7}, "interband_ε2": {"0.5 eV": 30, "0.75 eV": 9.8, "1 eV": 5.4, "1.25 eV": 4.7, "1.5 eV": 4.3, "2 eV": 3.6, "3 eV": 3.0, "5 eV": 1.9}, "plasmonic_quality_−ε1/ε2_at_633_nm": 0.53, "colour_CIELAB": {"L*": 67, "a*": -2, "b*": 4, "C*": 4}, "sunlight_absorbed_by_an_opaque_piece_percent": 47, "daylight_through_a_10_nm_film_percent": 66, "width_of_hyperbolic_range_eV": 0.1, "absorption_of_a_small_sphere_in_water_um2_per_um3": {"400 to 700 nm": 43, "700 to 1350 nm": 17}, "mean_interband_ε2_from_800_to_2500_nm": 8.7}, "ground_state": {"method": "r²SCAN+rVV10", "program": "dft", "energy_above_hull_meV_per_atom": 9, "magnetic_order": "ferromagnetic", "kind_of_order_is_decided_in_this_method": false}, "notes_on_the_results": {"notes": ["The free electrons' plasma energy is 4.12 eV (4.7 across c and 2.6 along c). The plasmon is given for light polarised across c, where the crystal conducts best. With the transitions between bands, the lowest plasmon lies at 5.02 eV, where that polarisation's ε₁ rises through zero and ε₂, with the free electrons' part, is 1.2. By axis, the lowest plasmons are: 5.02 eV across c and 1.53 eV along c.", "Up to 8 eV, the mean ε₂ of the transitions between bands has a local peak of 2.5 at 4.8 eV. For light polarised across c, the ε₂ of the transitions between bands is already over 1 at 0.3 eV, the lowest energy that is looked at, so no onset is given. A clear window, in which it stays under 1 just above the plasmon, is looked for only where the plasmon lies under 5 eV.", "At 633 nm, by axis, ε is −4.0 + 4.9i across c and 2.1 + 1.5i along c. Depending on the polarisation, it reflects 55% across c and 8% along c, a contrast of 47 points.", "Between 0.5 and 5 eV, a small sphere of it in water absorbs with its most prominent peak at 3.36 eV, where its cross-section for each volume is 74 μm² per μm³ and ε is −1.9 + 2.5i for the polarisation that absorbs most. The sphere's plasmon needs ε₁ near −3.5 and a small ε₂.", "From 1.74 eV to 1.84 eV the crystal is hyperbolic: ε₁ is negative for one polarisation and positive for another, and in both larger in size than ε₂. The loss matters least at 1.76 eV, where ε is −5.8 + 5.2i across c and 1.3 + 1.2i along c. Its lower end is set by the positive ε₁, and just beyond it ε is 1.1 + 1.2i along c. Its upper end is set by the negative ε₁, and just beyond it ε is −4.9 + 5.0i across c.", "The remaining notes are on the crystal's structure and ground state.", "The magnetic order is undecided, since a rougher run with opposed spins, which are slight within the atomic spheres, ended near or below parallel spins and wasn't followed up. DFT often gives a metal weak moments that the real one lacks, so this one's may not be real."]}, "run_times": {"this_property": ["r²SCAN+rVV10 single point with independent-particle optics (5 atoms, 578 k-points, 289-point k-mesh for the optics, 100 bands, k·p interpolation between the k-points, spin-polarised): 19 s on 16 vCPUs (AMD EPYC)."]}}